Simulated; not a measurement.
{"formula": "Cs2NaVCl6", "space_group": "Fm-3m", "property": "orbital make-up of the electronic states", "method": {"name": "r²SCAN+U+rVV10 (U = 1 eV on V), with Löwdin's projections of the states", "program": "our DFT code", "known_error": "In our tests on eleven compounds of Cr to Ni, VASP's U, which acts on other orbitals than our DFT code's, gave the d states 1 to 9 points more of the valence edge, in one made the lowest empty state another band's, and moved the d states' centre up by up to 0.4 eV and the anion's p down by up to 0.6 in the five where those were compared, while another choice of orbitals often changes a share by 10 to 60% of itself."}, "notes": ["Our DFT code projects the states on free atoms' orbitals, made orthogonal by Löwdin's method, and our own script averages over energy, so counts and shares are approximate.", "A shell's centre is the mean energy of the middle 80% of its filled states, over all its element's atoms, and its marks are the means around their 10% and 90% points. Its count includes its share of the bonds, so a formally empty shell has one too.", "Energies are from the valence-band top, and states are counted down to −17 eV. A shell may have gaps between its marks, so its centre is a mean and needn't be a level. Weight in a distant band can pull a mark far out, and the centre too.", "The U lowers the filled states of the shell that it acts on and raises the empty ones, so these figures depend on its size.", "The shares of the highest filled and the lowest empty state are means over any states that are degenerate with them. Those within 0.3 eV can differ, since a flatter band nearby can outweigh that state.", "The rest of the states lies in shells that aren't named, such as most elements' outer s, or in no orbital, as between the atoms. Most metals' empty p shells aren't projected on, so their neighbours' counts and shares take in part of that weight.", "The empty d shell of Cs isn't projected on, so the other atoms' shares take in part of that weight.", "These states are calculated without spin–orbit coupling, which would split Cs 5p.", "The remaining notes are on the crystal's structure and ground state.", "In our tests on five chlorides and bromides, the gap in r²SCAN with a U was up to 1.5 eV too narrow.", "r²SCAN+U+rVV10 can choose the wrong magnetic order, or give one to a crystal that really has none."], "caution": "The crystal's structure or ground state is in some doubt; see the notes after the results.", "values": {"filled_shells": {"Cs 5p": {"electrons_per_atom": 6.0, "centre_eV": -6.55, "lower_mark_eV": -6.7, "upper_mark_eV": -6.1}, "V 3d": {"electrons_per_atom": 3.4, "centre_eV": -1.87, "lower_mark_eV": -4.6, "upper_mark_eV": -0.1}, "Cl 3p": {"electrons_per_atom": 5.6, "centre_eV": -2.11, "lower_mark_eV": -3.5, "upper_mark_eV": -1.1}}, "shares_within_0.3_eV_of_the_valence_band_top_percent": {"V 3d": 66, "Cl 3p": 32, "the rest": 2}, "shares_within_0.3_eV_of_the_conduction_band_bottom_percent": {"V 3d": 85, "Cl 3p": 13, "the rest": 2}, "shares_of_the_highest_filled_state_percent": {"V 3d": 64, "Cl 3p": 35, "the rest": 1}, "shares_of_the_lowest_empty_state_percent": {"V 3d": 86, "Cl 3p": 12, "the rest": 2}, "other_spins_edge_below_the_valence_band_top_eV": 0.79, "other_spins_edge_above_the_conduction_band_bottom_eV": 1.18, "top_and_bottom_have_opposite_spins": false}, "structure": {"cell": {"a": 10.259}, "sites": [["Cs", "8c", 0.25, 0.25, 0.25], ["Na", "4a", 0, 0, 0], ["V", "4b", 0.5, 0.5, 0.5], ["Cl", "24e", 0.2664, 0, 0]], "relaxed_in": "r²SCAN+U+rVV10 (U = 1 eV on V)", "starting_structure": "a measured one from the Crystallography Open Database"}, "ground_state": {"method": "r²SCAN+U+rVV10", "program": "our DFT code", "energy_above_hull_meV_per_atom": 0, "magnetic_order": "ferromagnetic", "kind_of_order_is_decided_in_this_method": false}, "notes_on_the_results": {"notes": ["The highest energy at which Cs 5p holds most of the states is −6.42 eV, and the next band begins 1.85 eV above that.", "The remaining notes are on the crystal's structure and ground state.", "The magnetic order is undecided, since the lowest states are too close to rank with confidence. The spins lie 7.3 Å or more apart and hardly couple, so they would be paramagnetic at all but the lowest temperatures.", "The gap depends on the order: in r²SCAN+U+rVV10 and on the same k-points, another state, with opposed spins and no net moment, has a gap that is 0.11 eV wider.", "The electrons with a U may settle in several states, and this is the lowest that a search found in this cell."]}, "run_times": {"this_property": ["Our DFT code, r²SCAN+U+rVV10 single point with density of states (10 atoms, 5×5×5 k-mesh, 10×10×10 k-mesh for the density of states, spin-polarised): 29 s on 16 vCPUs (AMD EPYC)."]}}